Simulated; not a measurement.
{"conductor": "Pd2Al3 (D513)", "space_group": "P-3m1 (164)", "shape": "a free-standing wire along [0001]", "atoms_in_the_bare_cut's_repeat": "Al24Pd16", "nominal_diameter_nm_at_r²SCAN's_lattice": 1.25, "series": ["The wires of Pd2Al3 (D513) along [0001]", "Conductors' bare wires of about 1.25 nm in diameter"], "about": "The ballistic conductance counts the channels that are open along the current, with the atoms at rest. It's the most that this perfect periodic structure could pass, with ideal contacts, and isn't a resistivity: a real line conducts far less once it's longer than a mean free path, and roughness can scatter its surface's states most.", "method": "Plane-wave PAW DFT in VASP, in r²SCAN, PBEsol, RPBE and PBEsol+SOC, at 450 eV, with the datasets Al and Pd, about 11 Å of vacuum and no dipole correction. The structure is r²SCAN's, and in PBEsol and RPBE it's scaled evenly to that method's own bulk volume, without being relaxed again. PBEsol+SOC adds spin–orbit coupling to PBEsol's converged potential, without further self-consistency. The self-consistent run, which gives the work function, has a Gaussian smearing of 0.06 eV, and k-points that span 60 Å or more. In its fixed potential we took the bands and their slopes at 39 k-points in r²SCAN, on a mesh that is 3 times as fine near the Fermi level. Our own script then continued each level linearly across its cell of that mesh, found the chemical potential at 300 K, and averaged the number of open channels over the electrons' energies. The bulk's values are calculated likewise, along the same direction. The nominal diameter and cross-section are those of a cylinder that holds the conductor's atoms at the bulk's mean volume for an atom. The excess energy is at 0 K, over as much of the bulk crystal as its atoms make. 1 fΩ m² is 10⁻¹⁵ Ω m², and one quantum is 77.5 µS.", "structure_found_by": "Of the round cuts of about this diameter through the crystal, we took the one that breaks the fewest bonds for its girth and keeps near the formula, by a count of bonds and not by DFT. It keeps r²SCAN's bulk lattice along its axis, in the shortest repeat. PBEsol relaxed all its atoms, both as cut and from a shaken start with no symmetry. The shaken one ended no lower, to within 11 meV, so r²SCAN then relaxed the other. Longer repeats and other packings weren't searched, so it needn't be the lowest form, and a real wire might reconstruct or break up. r²SCAN's relaxation has 0.1 eV of smearing, and k-points that span 80 Å or more. With those it also tried a start with parallel moments and one with mixed signs. No moment of 0.1 μB stayed that lowers the cell by 3 meV, so the final runs start with no spin.", "tests": "Our sums gave free electrons' exact conductance within 1% in one, two and three dimensions, but they can miscount at a node or a small gap, usually upwards, unless the mesh there is very fine. Several metals' bulk conductances are within about 1% of those that a second code, our DFT code, gave by another method, and CoSi's and CuAl2's within 3%. A finer mesh moved most tested bulks' by at most about 1%. In six wires, of Cu, Ru, Mo, NiAl, CoSi and NbAs, a cutoff of 600 eV, 5 Å more vacuum or denser k-points in the self-consistent run moved r²SCAN's conductance by at most 1.3%, its excess energy by 0.2% and its work function by 0.09 eV (2%). Two other settings matter more. ", "lab_check": "The conductance hasn't been checked against measurements. The work functions missed our check, on 24 clean faces of ten elements, in films of 1.5 nm or more, against Derry, Kern and Worth's recommended values (as arXiv:1902.07811 quotes them). On average r²SCAN's were 0.28 eV (5.9%) off, PBEsol's 0.20 eV (4.2%) and RPBE's 0.41 eV (8.7%), mostly too low, where our mark was 5%. Their changes between faces were 38 to 43% off, against a mark of 35%, though about 89% had the right sign.", "results": {"r²SCAN": {"ballistic_conductance_along": {"[0001]": {"in_quanta_of_2e2_over_h": 7.85, "per_area_of_the_cross_section_per_fOhm_m2": 0.493, "the_bulk's_per_fOhm_m2": 0.435, "over_the_bulk's": 1.13, "quanta_with_the_chemical_potential_shifted_by_eV": {"-0.2": 8.67, "-0.1": 8.29, "+0.1": 8.03, "+0.2": 9.43}, "conductivity_over_the_bulk's_if_all_states_had_one_lifetime": 0.799}}, "density_of_states_at_the_chemical_potential_per_eV_and_atom_of_the_conductor": 0.342, "the_bulk's_density_of_states": 0.22, "work_function_eV": 4.61, "excess_energy_eV_per_atom": 0.511, "excess_energy_per_nominal_surface_J_m2": 1.61}, "PBEsol": {"lengths_scaled_by": 0.9976, "ballistic_conductance_along": {"[0001]": {"in_quanta_of_2e2_over_h": 7.92, "per_area_of_the_cross_section_per_fOhm_m2": 0.5, "the_bulk's_per_fOhm_m2": 0.46, "over_the_bulk's": 1.09, "quanta_with_the_chemical_potential_shifted_by_eV": {"-0.2": 8.56, "-0.1": 8.33, "+0.1": 8.09, "+0.2": 9.81}, "conductivity_over_the_bulk's_if_all_states_had_one_lifetime": 0.761}}, "density_of_states_at_the_chemical_potential_per_eV_and_atom_of_the_conductor": 0.362, "the_bulk's_density_of_states": 0.239, "work_function_eV": 4.58, "excess_energy_eV_per_atom": 0.52, "excess_energy_per_nominal_surface_J_m2": 1.65}, "RPBE": {"lengths_scaled_by": 1.014, "ballistic_conductance_along": {"[0001]": {"in_quanta_of_2e2_over_h": 7.87, "per_area_of_the_cross_section_per_fOhm_m2": 0.481, "the_bulk's_per_fOhm_m2": 0.456, "over_the_bulk's": 1.06, "quanta_with_the_chemical_potential_shifted_by_eV": {"-0.2": 8.05, "-0.1": 8.32, "+0.1": 8.05, "+0.2": 9.59}, "conductivity_over_the_bulk's_if_all_states_had_one_lifetime": 0.745}}, "density_of_states_at_the_chemical_potential_per_eV_and_atom_of_the_conductor": 0.379, "the_bulk's_density_of_states": 0.251, "work_function_eV": 4.42, "excess_energy_eV_per_atom": 0.415, "excess_energy_per_nominal_surface_J_m2": 1.27}, "PBEsol+SOC": {"lengths_scaled_by": 0.9976, "ballistic_conductance_along": {"[0001]": {"in_quanta_of_2e2_over_h": 7.88, "per_area_of_the_cross_section_per_fOhm_m2": 0.498, "the_bulk's_per_fOhm_m2": 0.449, "over_the_bulk's": 1.11, "quanta_with_the_chemical_potential_shifted_by_eV": {"-0.2": 7.97, "-0.1": 7.86, "+0.1": 8.04, "+0.2": 9.46}, "conductivity_over_the_bulk's_if_all_states_had_one_lifetime": 0.749}}, "density_of_states_at_the_chemical_potential_per_eV_and_atom_of_the_conductor": 0.369, "the_bulk's_density_of_states": 0.239}}, "agreement_on_the_conductance_per_area": {"[0001]": {"range_across_methods_as_percent_of_their_mean": 4, "it_is": "above the bulk's in every method"}}, "inside_the_wire": {"about": "In r²SCAN. The shares of the conductance along [0001] weigh each state by its projections on the atoms' spheres, which favour d orbitals.", "a_bond_joins_atoms_of_the_ideal_cut_within_A": 3.08, "percent_of_the_bulk's_bonds_lost": 20, "mean_change_in_a_bond's_length_percent": -1.1, "widest_distance_across_between_nuclei_A": 11.9, "percent_of_atoms_that_lost_a_bond": 60, "percent_of_the_conductance_on_those": 62}, "structure_in_r²SCAN": {"repeat_A": [[5.1589, 0.0, 0.0]], "currents'_directions": {"[0001]": [1.0, 0.0, 0.0]}, "atoms_A": [["Al", 1.854, 6.843, 10.648], ["Pd", 4.337, 6.828, 10.639], ["Al", 3.305, 4.757, 9.444], ["Pd", 0.822, 4.772, 9.453], ["Al", 0.0, 4.735, 11.89], ["Al", 0.0, 6.865, 8.202], ["Al", 3.344, 6.82, 13.086], ["Pd", 0.858, 6.838, 13.021], ["Al", 3.344, 8.943, 9.409], ["Pd", 0.858, 8.896, 9.457], ["Al", 1.815, 2.657, 10.683], ["Al", 1.815, 4.78, 7.006], ["Pd", 4.301, 2.704, 10.635], ["Pd", 4.301, 4.762, 7.071], ["Al", -0.021, 8.927, 11.851], ["Al", 0.021, 2.673, 8.241], ["Al", 1.829, 4.7, 14.243], ["Pd", 4.363, 4.765, 14.269], ["Al", 1.829, 8.885, 6.995], ["Pd", 4.364, 8.94, 7.038], ["Al", 3.329, 2.715, 13.097], ["Pd", 0.795, 2.66, 13.054], ["Al", 3.329, 6.9, 5.849], ["Pd", 0.795, 6.835, 5.823], ["Al", 1.833, 8.961, 14.193], ["Al", 1.833, 10.973, 10.71], ["Pd", 4.355, 8.905, 14.243], ["Pd", 4.355, 10.987, 10.636], ["Al", 3.326, 0.627, 9.382], ["Al", 3.326, 2.639, 5.898], ["Pd", 0.804, 0.613, 9.456], ["Pd", 0.804, 2.695, 5.849], ["Al", -0.15, 6.842, 15.407], ["Al", 0.15, 0.636, 11.824], ["Al", -0.15, 10.964, 8.268], ["Al", 0.15, 4.758, 4.685], ["Al", 3.369, 10.93, 13.008], ["Pd", 0.842, 10.937, 13.012], ["Al", 1.79, 0.67, 7.084], ["Pd", 4.317, 0.663, 7.08]]}, "run_times": ["r²SCAN relaxation of a bulk crystal, in VASP, 2 runs (5 atoms): 88 to 93 s each on 16 vCPUs (AMD EPYC, Intel Xeon).", "r²SCAN bands of a bulk crystal, in VASP (5 atoms): 320 s on 32 vCPUs (AMD EPYC).", "PBEsol relaxation of a bulk crystal, in VASP, 2 runs (5 atoms): 19 to 89 s each on 16 vCPUs (AMD EPYC).", "PBEsol bands of a bulk crystal, in VASP (5 atoms): 315 s on 32 vCPUs (Intel Xeon).", "RPBE relaxation of a bulk crystal, in VASP, 2 runs (5 atoms): 21 to 83 s each on 16 vCPUs (AMD EPYC).", "RPBE bands of a bulk crystal, in VASP (5 atoms): 164 s on 32 vCPUs (AMD EPYC).", "PBEsol bands with spin–orbit coupling of a bulk crystal, in VASP (5 atoms): 662 s on 32 vCPUs (AMD EPYC).", "PBEsol relaxation of a wire, in VASP, 2 runs (40 atoms): 733 to 795 s each on 32 vCPUs (AMD EPYC, Intel Xeon).", "r²SCAN relaxation of a wire, in VASP (40 atoms): 1,424 s on 32 vCPUs (AMD EPYC).", "r²SCAN single point of a wire, in VASP, 2 runs (40 atoms): 1,304 to 1,854 s each on 32 vCPUs (AMD EPYC).", "r²SCAN bands of a wire, in VASP (40 atoms): 2,845 s on 32 vCPUs (AMD EPYC).", "r²SCAN single point of a bulk crystal, in VASP (5 atoms): 92 s on 16 vCPUs (AMD EPYC).", "PBEsol bands of a wire, in VASP (40 atoms): 2,254 s on 32 vCPUs (Intel Xeon).", "PBEsol single point of a bulk crystal, in VASP (5 atoms): 52 s on 16 vCPUs (AMD EPYC).", "RPBE bands of a wire, in VASP (40 atoms): 1,695 s on 32 vCPUs (AMD EPYC).", "RPBE single point of a bulk crystal, in VASP (5 atoms): 43 s on 16 vCPUs (AMD EPYC).", "PBEsol bands with spin–orbit coupling of a wire, in VASP (40 atoms): 6,994 s on 32 vCPUs (AMD EPYC)."]}